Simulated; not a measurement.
{"formula": "C15H17N3O3", "space_group": "P-1", "property": "relaxed structure and formation energy", "method": {"name": "r²SCAN+rVV10", "program": "dft", "known_error": "On molecular and organic crystals with hydrogen in our tests, none with a Hubbard U, it put 14 formation energies 0.1 eV per atom below their measured enthalpies, and made volumes 5% too small, on average. Its competing phases and elements may have used any of our builds. Put on one zero, their energies agreed within 0.13 meV per atom in nine of ten, but about one magnetic run in fifty ended in another state."}, "notes": ["The hull is built from a list of measured and predicted phases of these elements, in the same method. Most of those were relaxed by a learned potential and then loosely by DFT, which in a few left the potential's cell as it was.", "The formation energy leaves out zero-point energy, which matters with so much hydrogen, and in our tests those of compounds rich in N–H bonds lay 0.06 to 0.19 eV per atom below their measured enthalpies.", "The cohesive energy is relative to free atoms, and not to free molecules.", "An organic compound can lie far above the hull and still keep, since its bonds change only over high barriers.", "The groups are judged by their atoms' distances, and leave out bonds to metals.", "A label such as C1 counts that element's sites, in the structure's order.", "The formation energy is relative to graphite, H₂ molecules, O₂ molecules and N₂ molecules.", "Our list of phases has no other structure of this formula, so none was compared.", "In a crystal of molecules, the gap in r²SCAN+rVV10 was typically 35 to 45% narrower than by G₀W₀ in our tests."], "structure": {"cell": {"a": 7.012, "b": 8.226, "c": 13.179, "alpha": 75.44, "beta": 83.93, "gamma": 67.67}, "sites": [["C", "2i", 0.0037, 0.3985, 0.372], ["C", "2i", 0.0067, 0.3374, 0.2725], ["C", "2i", 0.0462, 0.568, 0.1147], ["C", "2i", 0.0325, 0.2824, 0.9681], ["C", "2i", 0.0822, 0.5036, 0.8169], ["C", "2i", 0.1089, 0.7915, 0.9585], ["C", "2i", 0.1976, 0.7952, 0.2893], ["C", "2i", 0.2013, 0.0931, 0.4838], ["C", "2i", 0.2455, 0.205, 0.9815], ["C", "2i", 0.2947, 0.4237, 0.8313], ["C", "2i", 0.3045, 0.8187, 0.4481], ["C", "2i", 0.3756, 0.2756, 0.9137], ["C", "2i", 0.3807, 0.8532, 0.608], ["C", "2i", 0.3992, 0.7356, 0.5449], ["C", "2i", 0.4343, 0.9095, 0.7679], ["H", "2i", 0.036, 0.8658, 0.8829], ["H", "2i", 0.0341, 0.8571, 0.307], ["H", "2i", 0.0794, 0.7528, 0.7121], ["H", "2i", 0.0984, 0.3376, 0.5208], ["H", "2i", 0.1648, 0.2544, 0.2563], ["H", "2i", 0.1504, 0.8851, 0.9895], ["H", "2i", 0.2124, 0.5038, 0.1248], ["H", "2i", 0.2515, 0.6834, 0.9447], ["H", "2i", 0.2222, 0.6852, 0.2518], ["H", "2i", 0.2536, 0.8958, 0.2392], ["H", "2i", 0.2712, 0.9833, 0.7802], ["H", "2i", 0.3096, 0.0907, 0.0467], ["H", "2i", 0.3954, 0.4797, 0.7784], ["H", "2i", 0.4792, 0.5912, 0.5692], ["H", "2i", 0.5062, 1.0064, 0.7308], ["H", "2i", 0.4593, 0.7839, 0.074], ["H", "2i", 0.4927, 0.1726, 0.1579], ["O", "2i", 0.084, 0.4419, 0.6251], ["O", "2i", 0.3131, 0.7125, 0.3845], ["O", "2i", 0.4633, 0.7831, 0.7042], ["N", "2i", 0.1012, 0.2784, 0.4599], ["N", "2i", 0.2048, 0.9966, 0.416], ["N", "2i", 0.284, 0.0305, 0.5792]], "relaxed_in": "r²SCAN+rVV10", "before_relaxation": {"source": "a measured one from the Crystallography Open Database", "space_group": "P-1", "cell": {"a": 7.154, "b": 8.207, "c": 13.826, "alpha": 74.42, "beta": 86.54, "gamma": 69.19}, "sites": [["C", "2i", 0.0036, 0.4001, 0.3763], ["C", "2i", 0.0052, 0.3423, 0.2816], ["C", "2i", 0.0382, 0.5665, 0.1236], ["C", "2i", 0.0405, 0.2884, 0.9609], ["C", "2i", 0.0841, 0.499, 0.8074], ["C", "2i", 0.0967, 0.7773, 0.9645], ["C", "2i", 0.1996, 0.8044, 0.296], ["C", "2i", 0.2012, 0.0913, 0.4865], ["C", "2i", 0.2469, 0.2101, 0.9742], ["C", "2i", 0.2912, 0.4168, 0.8222], ["C", "2i", 0.3068, 0.8219, 0.451], ["C", "2i", 0.371, 0.2733, 0.9057], ["C", "2i", 0.3834, 0.8481, 0.6061], ["C", "2i", 0.4031, 0.7355, 0.5444], ["C", "2i", 0.435, 0.8905, 0.7639], ["H", "2i", 0.0235, 0.8474, 0.9022], ["H", "2i", 0.0611, 0.856, 0.31], ["H", "2i", 0.0698, 0.7384, 0.7088], ["H", "2i", 0.098, 0.323, 0.5136], ["H", "2i", 0.142, 0.2761, 0.2683], ["H", "2i", 0.1483, 0.851, 0.9905], ["H", "2i", 0.1763, 0.5125, 0.1338], ["H", "2i", 0.2056, 0.6755, 0.9533], ["H", "2i", 0.2154, 0.7161, 0.2596], ["H", "2i", 0.2445, 0.898, 0.2564], ["H", "2i", 0.294, 0.943, 0.7723], ["H", "2i", 0.3028, 0.1137, 0.0299], ["H", "2i", 0.3754, 0.4582, 0.7763], ["H", "2i", 0.4751, 0.612, 0.5642], ["H", "2i", 0.487, 0.9848, 0.734], ["H", "2i", 0.4909, 0.7811, 0.0842], ["H", "2i", 0.4987, 0.1768, 0.1718], ["O", "2i", 0.0811, 0.4422, 0.6223], ["O", "2i", 0.3159, 0.7194, 0.3887], ["O", "2i", 0.4692, 0.7718, 0.6997], ["N", "2i", 0.0997, 0.277, 0.463], ["N", "2i", 0.2052, 0.9997, 0.4199], ["N", "2i", 0.284, 0.0252, 0.5794]]}}, "values": {"formation_energy_eV_per_atom": -0.204, "energy_above_hull_meV_per_atom": 186, "cohesive_energy_eV_per_atom": 4.9, "band_gap_eV": 3.83, "gap_is_direct": false, "least_direct_gap_eV": 3.84, "density_g_per_cm3": 1.4, "volume_Å3_per_atom": 8.95, "magnetic_order": "none", "covalent_groups_of_non_metals_per_formula_unit": {"C15H17N3O3": 1}, "dimensions_of_bonding": 0, "is_polar": false, "nearest_neighbours_Å": {"H–N": 1.03, "C–H": 1.08, "C–O": 1.23, "C–N": 1.33, "C–C": 1.39}, "neighbours": {"C1, C11 and C13": "1 O at 1.23 to 1.34 Å, 1 N at 1.33 to 1.37 Å and 1 C at 1.39 to 1.51 Å", "C2": "2 H at 1.09 Å (106° apart) and 2 C at 1.50 and 1.51 Å (C–C–C 111°)", "C3, C9, C10, C12 and C14": "1 H at 1.08 to 1.09 Å and 2 C at 1.39 Å (C–C–C 114 to 122°)", "C4 and C5": "3 C at 1.39 to 1.50 Å", "C6": "3 H at 1.09 Å and 1 C at 1.50 Å", "C7 and C15": "3 H at 1.09 Å and 1 O at 1.43 to 1.44 Å", "C8": "3 N (1 at 1.33, 1 at 1.34 and 1 at 1.38 Å)", "H1, H2, H3, H5, H6, H7, H8, H9, H10, H11, H12, H13, H14, H15, H16 and H17": "1 C at 1.08 to 1.09 Å", "H4": "1 N at 1.03 Å, facing 1 O at 1.77 Å (N–H···O 178°)", "O1": "1 C at 1.23 Å", "O2 and O3": "2 C at 1.34 to 1.44 Å (116 to 118° apart)", "N1": "1 H at 1.03 Å and 2 C at 1.37 and 1.38 Å (C–N–C 133°)", "N2 and N3": "2 C at 1.33 to 1.34 Å (115 to 116° apart)"}, "lowest_mixture_of_other_formulas": [{"formula": "NH3·H2O", "space_group": "Pbca", "share_of_atoms": 0.553, "formation_energy_eV_per_atom": -0.675}, {"formula": "C", "share_of_atoms": 0.382}, {"formula": "CH4", "space_group": "I-43m", "share_of_atoms": 0.066, "formation_energy_eV_per_atom": -0.258, "structure_is_from": "the Materials Project"}], "energy_above_that_mixture_meV_per_atom": 186}, "measured": ["Measured at 173 K: a = 7.154 Å, b = 8.207 Å, c = 13.826 Å, α = 74.42°, β = 86.54° and γ = 69.19° (Praveen et al., Acta Crystallographica E, 2012; COD 2233218). The relaxed volume is 6.8% smaller. In the measured cell, the relaxed fractional coordinates put every atom but H within 0.18 Å of its measured place, and every H within 0.37 Å. A measured place of H is often rough, above all where it was found with X-rays, which hardly see H and put it too near the atom that it is bonded to."], "notes_on_the_results": {"notes": ["DFT reaches this structure both by itself and after a learned potential has taken the relaxation's first steps. No distortion of lower symmetry was looked for, except any that an order of spins or orbitals brings, so the crystal may be unstable against one.", "Its volume ends 7% smaller than in the measured structure from which it began. The calculation leaves out thermal and zero-point expansion.", "The strongest bonds, judged by their lengths, form separate C₁₅H₁₇O₃N₃ groups, and the shortest contact between those is H–O at 1.77 Å. Between atoms other than H it is O–N at 2.80 Å.", "No moments survive from a start with parallel spins.", "The band gap is indirect, from the zone-boundary point k = (0, 0, 0.5) to the zone-boundary point k = (0, 0.5, 0.5). The least direct gap lies at the zone-boundary point k = (0, 0.5, 0.5). Here k is in the reciprocal axes of the conventional cell."]}, "run_times": {"relaxation_and_ground_state": ["The learned potential PET-MAD, first guess at the structure, which DFT may not use (76 atoms): 77 s on 4 vCPUs (AMD EPYC).", "r²SCAN+rVV10 single point, 2 runs (76 atoms, 18 k-points, spin-polarised): 20 to 25 s each on 16 vCPUs (Intel Xeon).", "r²SCAN+rVV10 relaxation, 6 runs (76 atoms): from 13 s (12 k-points, 2 steps) to 51 s (18 k-points, 19 steps) on 16 vCPUs, summing to 3.0 min.", "r²SCAN+rVV10 single point with band energies, 2 runs (76 atoms, 18 k-points): 17 s (bands at 46 k-points) and 45 s (bands at 95 k-points) on 16 vCPUs.", "Together these used 82 vCPU-minutes."]}}